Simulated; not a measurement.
{"formula": "Na2CoCuH6", "space_group": "P-3m1", "property": "effective masses", "method": {"name": "r²SCAN without spin–orbit coupling or phonons, as the bare bands' conductivity masses, averaged over each edge's carriers at 300 K", "program": "The DFT code and BoltzTraP2 26.3.1", "known_error": "We have no test on the edges of a gap that may lie between d levels, whose masses depend strongly on the functional."}, "notes": ["A carrier's mass is the harmonic mean over directions.", "The distance to the next band is the least at one k-point, among the states within 0.1 eV of the edge.", "Spin–orbit coupling splits a degenerate valence top, and can make the holes' density-of-states mass lighter."], "caution": "Some of these results are doubtful; see the notes after them.", "values": {"electron_mass_mₑ": 0.65, "electron_masses_by_direction_mₑ": {"in the ab plane": 0.85, "along c": 0.45}, "electron_density_of_states_mass_mₑ": 1.5, "effective_density_of_conduction_states_at_300_K_per_cm3": 4.4e+19, "conduction_bottom_at": "L", "distance_to_the_next_conduction_band_eV": 1.04, "hole_mass_mₑ": 1.4, "hole_masses_by_direction_mₑ": {"in the ab plane": 2.7, "along c": 0.74}, "hole_density_of_states_mass_mₑ": 2.7, "effective_density_of_valence_states_at_300_K_per_cm3": 1.1e+20, "valence_top_at": "A", "distance_to_the_next_valence_band_eV": 0.0}, "structure": {"cell": {"a": 4.999, "c": 4.649}, "sites": [["Na", "2d", "1/3", "2/3", 0.1898], ["Co", "1a", 0, 0, 0], ["Cu", "1b", 0, 0, 0.5], ["H", "6i", 0.1431, 0.8569, 0.7972]], "relaxed_in": "r²SCAN", "starting_structure": "a calculated one from the Alexandria database"}, "ground_state": {"method": "r²SCAN", "program": "dft", "energy_above_hull_meV_per_atom": 0, "magnetic_order": "none"}, "notes_on_the_results": {"notes": ["Two bands meet at the valence top, to within 5 meV.", "The gap of these bands, 0.93 eV, is well under HSE06's with spin–orbit coupling, 1.91, but HSE06 can overstate the gaps of such compounds, so either may be the nearer.", "The remaining notes are on the crystal's structure and ground state.", "At its size, the gap in r²SCAN is typically 20 to 40% too narrow, by our tests, and can be under half the real one."]}, "run_times": {"this_property": ["r²SCAN single point with band energies (10 atoms, 336 k-points, bands at 76 k-points): 16 s on 4 vCPUs (Intel Xeon).", "r²SCAN single point with band energies, 4 runs (10 atoms, 336 k-points): from 5 s (bands at 204 k-points) to 7 s (bands at 254 k-points) on 16 vCPUs (AMD EPYC), summing to 24 s.", "BoltzTraP2, band interpolation and Boltzmann transport (10 atoms, 4 bands, 494 irreducible k-points): 12 s on 4 vCPUs (AMD EPYC).", "Together these used 8.3 vCPU-minutes."]}}